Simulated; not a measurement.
{"formula": "ScPdZn", "space_group": "P-62m", "property": "electric field gradients and quadrupole couplings", "method": {"name": "r²SCAN", "program": "our DFT code", "known_error": "In our tests on 74 crystals, 83 quadrupole couplings of various elements lay typically 10% from the measured ones, and within 25% four times in five, though small ones can be far off."}, "notes": ["The gradients are for atoms at rest. Vzz is the tensor's principal value of largest size. A coupling is the size of eQVzz/h, for the isotope's tabulated quadrupole moment Q (Stone, IAEA, INDC(NDS)-0833, 2021). A site's number counts its element's sites in the structure's order."], "caution": "Some of these results are doubtful; see the notes after them.", "structure": {"cell": {"a": 7.182, "c": 3.451}, "sites": [["Sc", "3f", 0.3978, 0, 0], ["Pd", "1a", 0, 0, 0], ["Pd", "2d", "1/3", "2/3", 0.5], ["Zn", "3g", 0.7316, 0, 0.5]], "relaxed_in": "r²SCAN", "starting_structure": "a calculated one from the Alexandria database"}, "values": {"sites": {"Sc": {"Vzz_1e21_V_per_m2": 0.93, "asymmetry": 0.44, "Vzz_axis": "at right angles to c (towards a neighbouring Pd)", "isotope": "45Sc", "quadrupole_coupling_size_MHz": 4.92, "highest_NQR_line_MHz": 1.03}, "Pd1": {"Vzz_1e21_V_per_m2": null}, "Pd2": {"Vzz_1e21_V_per_m2": 11.9, "asymmetry": 0.0, "isotope": "105Pd", "quadrupole_coupling_size_MHz": 190, "highest_NQR_line_MHz": 56.9}, "Zn": {"Vzz_1e21_V_per_m2": 1.7, "asymmetry": 0.11, "isotope": "67Zn", "quadrupole_coupling_size_MHz": 5.03, "highest_NQR_line_MHz": 1.5}}}, "ground_state": {"method": "r²SCAN", "program": "our DFT code", "energy_above_hull_meV_per_atom": 30, "magnetic_order": "none"}, "notes_on_the_results": {"notes": ["In 10²¹ V/m², Vzz comes out as +0.28 (asymmetry 0.00) at Pd1. That isn't given as a value, since it changes much with the k-points.", "The gradient at Pd2 is what is left of large parts that cancel. In our repeats of gradients over 0.3 × 10²¹ V/m² that passed our other checks, our DFT code's and VASP's sizes differed by over a quarter at 3 of 36 sites of Pd and 12 of 55 of Pt.", "At Pd2 and Zn, a coarser mesh of k-points may change the gradient by up to a quarter, or by 0.04 × 10²¹ V/m² where it is small.", "The remaining notes are on the crystal's structure and ground state.", "The crystal lies 30 meV per atom above another structure of this formula, one from the Materials Project in space group Cmcm."]}, "run_times": {"this_property": ["Our DFT code, r²SCAN single point with electric field gradients (9 atoms, 3,456 k-points): 48 s on 16 vCPUs (Intel Xeon).", "Our DFT code, r²SCAN single point with electric field gradients (9 atoms, 1,458 k-points): 47 s on 4 vCPUs (Intel Xeon).", "Together these used 16 vCPU-minutes."]}}